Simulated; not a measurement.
{"formula": "SnO", "space_group": "Pmn2_1", "property": "spin–orbit splittings at the band edges", "method": {"name": "r²SCAN with spin–orbit coupling", "program": "dft", "known_error": "In our tests on 11 semiconductors with no atom heavier than tellurium, r²SCAN's split-off energies were typically 5% under the measured ones (in Carrier and Wei, arXiv:cond-mat/0403409), while its gaps are usually too narrow, and its spin splittings have had only one test against measurement (Sakano et al., arXiv:1205.3005)."}, "notes": ["The bands, and so the gap, were made self-consistent with spin–orbit coupling, with no atom moved.", "Coordinates of k are in the reciprocal axes of the conventional cell.", "The remaining notes are on the crystal's structure and ground state.", "A real form can lie above another if it is made at high pressure or temperature. DFT can also misrank two forms, as r²SCAN puts rutile above anatase, and hcp Co above bcc.", "The gap in r²SCAN+rVV10 is typically 20 to 30% too narrow, by our tests."], "caution": "The crystal's structure or ground state is in some doubt; see the notes after the results.", "structure": {"cell": {"a": 3.303, "b": 5.757, "c": 4}, "sites": [["Sn", "2a", 0, 0.2295, 0], ["O", "2a", 0, 0.8935, 0.2154]], "relaxed_in": "r²SCAN+rVV10", "starting_structure": "a calculated one from the Materials Project"}, "values": {"r²SCAN_gap_without_the_coupling_eV": 1.7, "r²SCAN_gap_with_the_coupling_eV": 1.62, "valence_top_at": "near k = (0.04, 0, 0)", "conduction_bottom_at": "near k = (0.4, 0.5, 0)", "valence_spin_splitting_meV": 1, "valence_spin_splitting_coefficient_α_eV_Å": 0.05, "conduction_spin_splitting_meV": 150}, "measured": ["Measured on SnO (P4/nmm): band gap 0.7 eV."], "ground_state": {"method": "r²SCAN+rVV10", "program": "dft", "energy_above_hull_meV_per_atom": 130, "magnetic_order": "none"}, "notes_on_the_results": {"notes": ["Without the coupling, neither edge is a threefold level that lies clear of the other bands, so no split-off energy is given.", "Spins at the valence edge: the band's two branches lie within 1 meV of each other. Near Γ they part by 2αk, with a linear coefficient α of 0.05 eV Å along [0 1 0] and next to nothing across it. The spins keep mostly to one axis, along [1 0 0]. Their component along it makes up 99% of their squared length, with each direction of k weighted by its splitting squared.", "Spins at the conduction edge: the band's two branches lie 151 meV apart. The edge lies 0.191 Å⁻¹ from the zone-boundary point k = (0.5, 0.5, 0), where time reversal makes them meet, and 601 meV lower than the band there. That is more than the splitting, so the edge has been moved by something else, and no Rashba coefficient describes it. Close to that point the band's branches part by 2αk, with α of 5.42 eV Å along [1 0 0] and next to nothing across it, which doesn't count as the edge's.", "The remaining notes are on the crystal's structure and ground state.", "Another structure of this formula, a measured one (COD 1100021) in space group P4/nmm, lies 91 meV per atom below the crystal."]}, "run_times": {"this_property": ["r²SCAN single point, 2 runs (4 atoms): 2 s (120 k-points) and 4 s (490 k-points) on 4 vCPUs (AMD EPYC).", "r²SCAN single point with band energies, 3 runs (4 atoms, 120 k-points): from 3 s (bands at 22 k-points) to 10 s (bands at 20 k-points) on 4 vCPUs, summing to 18 s.", "r²SCAN+SOC single point with band energies (4 atoms, 120 k-points, with a search for the band edges): 53 s on 4 vCPUs (AMD EPYC).", "Together these used 5.1 vCPU-minutes."]}}